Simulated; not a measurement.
{"formula": "BaHgGeS4", "space_group": "Ama2", "property": "spin–orbit splittings at the band edges", "method": {"name": "r²SCAN with spin–orbit coupling", "program": "dft", "known_error": "In our tests on 11 semiconductors with no atom heavier than tellurium, r²SCAN's split-off energies were typically 5% under the measured ones (in Carrier and Wei, arXiv:cond-mat/0403409), while its gaps are usually too narrow, and its spin splittings have had only one test against measurement (Sakano et al., arXiv:1205.3005)."}, "notes": ["The bands, and so the gap, were made self-consistent with spin–orbit coupling, with no atom moved.", "Coordinates of k are in the reciprocal axes of the conventional cell.", "The remaining notes are on the crystal's structure and ground state.", "The gap in r²SCAN+rVV10 is typically 20 to 30% too narrow, by our tests."], "values": {"r²SCAN_gap_without_the_coupling_eV": 2.3, "r²SCAN_gap_with_the_coupling_eV": 2.28, "valence_top_at": "zone-boundary point k = (0, 1, 0)", "conduction_bottom_at": "zone-boundary point k = (0, 1, 0)", "valence_spin_splitting_meV": 0, "valence_spin_splitting_coefficient_α_eV_Å": "under 0.05", "conduction_spin_splitting_meV": 0, "conduction_spin_splitting_coefficient_α_eV_Å": 0.07}, "structure": {"cell": {"a": 10.786, "b": 10.577, "c": 6.499}, "sites": [["Ba", "4a", 0, 0, 0], ["Hg", "4b", 0.25, 0.176, 0.4423], ["Ge", "4b", 0.25, 0.2873, 0.98], ["S", "4b", 0.25, 0.106, 0.7978], ["S", "4b", 0.25, 0.4405, 0.7555], ["S", "8c", 0.0869, 0.2744, 0.1897]], "relaxed_in": "r²SCAN+rVV10", "starting_structure": "a guess, made by putting other elements into a structure that a learned potential had relaxed, and scaling its cell"}, "ground_state": {"method": "r²SCAN+rVV10", "program": "dft", "energy_above_hull_meV_per_atom": 0, "magnetic_order": "none"}, "notes_on_the_results": {"notes": ["Without the coupling, neither edge is a threefold level that lies clear of the other bands, so no split-off energy is given.", "Spins at the valence edge: the band's two branches lie within 1 meV of each other. Near the zone-boundary point k = (0, 1, 0) they have no splitting that is linear in k, or one with a coefficient under 0.05 eV Å. The fit gives about 0.027, which is too small to be resolved here.", "Spins at the conduction edge: the band's two branches lie within 1 meV of each other. Near the zone-boundary point k = (0, 1, 0) they part by 2αk, with a linear coefficient α of 0.07 eV Å along [0 1 0] and next to nothing across it. The spins keep mostly to one axis, along [1 0 0]. Their component along it makes up 97% of their squared length, with each direction of k weighted by its splitting squared. Rashba's pattern makes up 33% of the spins' squared length, with the same weights."]}, "run_times": {"this_property": ["r²SCAN single point, 2 runs (14 atoms): 9 s (32 k-points) and 42 s (108 k-points) on 4 vCPUs.", "r²SCAN single point with band energies (14 atoms, 32 k-points, bands at 54 k-points): 13 s on 16 vCPUs (AMD EPYC).", "r²SCAN single point with band energies (14 atoms, 32 k-points, bands at 4 k-points): 10 s on 4 vCPUs (AMD EPYC).", "r²SCAN+SOC single point with band energies (14 atoms, 32 k-points, with a search for the band edges over many further k-points): 60 s on 16 vCPUs (AMD EPYC).", "Together these used 24 vCPU-minutes."]}}